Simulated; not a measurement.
{"formula": "Ag2Pb3Se4", "space_group": "C2/m", "property": "Bader charges", "method": {"name": "r²SCAN+rVV10, with Bader's analysis of the density", "program": "our DFT code", "known_error": "In our tests on over 100 crystals, our DFT code's and VASP's mean charges of an element differed by 0.01 e in the median, and by about 0.3 e at most, in perchlorates, where our DFT code's match a calculation with all the electrons."}, "notes": ["Sites are numbered by element in the order of the structure's list, and are given only where an element's atoms differ by 0.05 e or more.", "A Bader charge is not an oxidation state: in a salt it's usually smaller, and in an alloy it also counts how the atoms share the space.", "Our own script averages the atoms' charges, and gives any maximum of the density on a bond between two like atoms of a non-metal or metalloid to those atoms.", "The values leave out spin–orbit coupling.", "The remaining notes are on the crystal's structure and ground state.", "r²SCAN+rVV10 puts Cu's and Ag's filled d levels too high, so such a compound's gap is typically 0.6 to 1.1 eV too narrow, and can close.", "With spin–orbit coupling a gap in r²SCAN+rVV10 is usually too narrow, so it needn't be nearer the real one than the gap without."], "values": {"mean_charges_e": {"Ag": 0.26, "Pb": 0.95, "Se": -0.85}, "charges_of_unlike_sites_e": {"Se1": -0.81, "Se2": -0.88}, "mean_basin_volumes_Å3": {"Ag": 19.9, "Pb": 25.0, "Se": 28.6}}, "structure": {"cell": {"a": 14.188, "b": 4.295, "c": 9.437, "beta": 127.1}, "sites": [["Ag", "4i", 0.3159, 0, 0.6201], ["Pb", "2a", 0, 0, 0], ["Pb", "4i", 0.3722, 0, 0.2636], ["Se", "4i", 0.0687, 0, 0.3786], ["Se", "4i", 0.3174, 0, 0.9118]], "relaxed_in": "r²SCAN+rVV10", "starting_structure": "a calculated one from the Alexandria database"}, "ground_state": {"method": "r²SCAN+rVV10", "program": "our DFT code", "energy_above_hull_meV_per_atom": 33, "magnetic_order": "none"}, "run_times": {"this_property": ["Our DFT code, r²SCAN+rVV10 single point with Bader charges (9 atoms, 200 k-points): 22 s on 16 vCPUs (Intel Xeon)."]}}